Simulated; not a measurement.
{"formula": "Rb2CaGeBr6", "space_group": "Fm-3m", "property": "electric field gradients and quadrupole couplings", "method": {"name": "r²SCAN+rVV10", "program": "dft", "known_error": "In our tests on 74 crystals, 83 quadrupole couplings of various elements lay typically 10% from the measured ones, and within 25% four times in five, though small ones can be far off."}, "notes": ["The gradients are for atoms at rest. Vzz is the tensor's principal value of largest size. A coupling is the size of eQVzz/h, for the isotope's tabulated quadrupole moment Q (Stone, IAEA, INDC(NDS)-0833, 2021).", "The remaining notes are on the crystal's structure and ground state.", "The gap of a halide in r²SCAN+rVV10 is typically 25 to 35% too narrow, by our tests."], "structure": {"cell": {"a": 11.128}, "sites": [["Rb", "8c", 0.25, 0.25, 0.25], ["Ca", "4a", 0, 0, 0], ["Ge", "4b", 0.5, 0.5, 0.5], ["Br", "24e", 0.2532, 0, 0]], "relaxed_in": "r²SCAN+rVV10", "starting_structure": "a calculated one from the Alexandria database"}, "values": {"sites": {"Rb": {"Vzz_1e21_V_per_m2": 0.0}, "Ca": {"Vzz_1e21_V_per_m2": 0.0}, "Ge": {"Vzz_1e21_V_per_m2": 0.0}, "Br": {"Vzz_1e21_V_per_m2": 16.6, "asymmetry": 0.0, "Vzz_axis": "along ⟨100⟩ (along its bonds to Ca and Ge)", "isotope": "79Br", "quadrupole_coupling_size_MHz": 124, "highest_NQR_line_MHz": 62.1}}}, "ground_state": {"method": "r²SCAN+rVV10", "program": "dft", "energy_above_hull_meV_per_atom": 57, "magnetic_order": "none"}, "notes_on_the_results": {"notes": ["Among the atoms of Br, Vzz lies along 3 different directions.", "By Löwdin's projections, Br's p orbital along the axis of Vzz holds 1.69 electrons, and the two across it 1.91 each on average. These counts move charge from anions to cations, so they compare only between sites with like neighbours, and to about 0.03 electron. In our tests such counts followed large changes of a gradient, but not always those of about 10%."]}, "run_times": {"this_property": ["r²SCAN+rVV10 single point with electric field gradients (10 atoms, 5×5×5 k-mesh): 18 s on 4 vCPUs (Intel Xeon).", "r²SCAN+rVV10 single point (10 atoms, 5×5×5 k-mesh): 27 s on 4 vCPUs (Intel Xeon).", "Together these used 3.0 vCPU-minutes."]}}